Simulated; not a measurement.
{"material": "amorphous Zn₇₅Sn₁₆Ge₉ oxide", "family": "amorphous oxide semiconductors", "design": {"base": "Zn", "second": "Ge", "second_percent": 9, "third": "Sn", "third_percent": 16, "fourth": null, "fourth_percent": 0}, "nominal_atomic_percent": {"Ge": 4.0, "O": 55.56, "Sn": 7.11, "Zn": 33.33}, "method": "One cell of this glass, which learned potentials quenched from the melt and DFT then relaxed. One cell's values scatter about the glass's. Springs kept the hot anions from pairing. So fast a quench leaves more disorder than a real glass has, and the composition may really crystallise or unmix. VASP then calculated the cells in r²SCAN+rVV10 at one k-point, without spin. A cell counts as relaxed if no force is over 0.15 eV/Å. A learned potential proposes how the ions follow a strain or a field, and directions in which it slides are pinned. That can leave one cell's modulus a fifth too high. The moduli are Voigt's averages, an upper bound. Neighbours are counted within 1.32 times the cation's usual distance to its three nearest anions, and their means are over the cations. The mean bond length averages each kind of bond's median. The formation energy is from the elements' crystals and molecules, whose runs had their own cutoff and k-meshes, with no correction. The electrons' responses are plain r²SCAN's. The spectrum is of independent electrons on a finer mesh, with the empty bands raised by HSE06's shift. Tauc's line is fitted where α is 30,000 to 200,000 per cm, and no gap is given where it ends well below the cells' lowest transitions. The index is at 633 nm, from ε∞ in a finite field, with that spectrum's dispersion.", "check_against_measurements": {"summary": "Against measurements on dense films and bulk glasses of oxides and oxynitrides, this method's mean error, and its root-mean-square error in a change, were: density 1% low and 5% (45 cases); Young's modulus 18% low and 21% (29 cases); index 1% high and 3% (34 cases); dielectric constant κ 3% low and 37% (76 cases); Tauc gap 13% low and 23% (31 cases, and 1 with no value). Over amorphous materials of all sorts, they were 1% high and 2% for 50 bond lengths, and 1% high and 13% for 53 coordination numbers. No formation energy or thermal conductivity was compared.", "properties": {"density": {"bar": "met", "least_change_taken_as_resolved": "12%"}, "Young's modulus": {"bar": "missed, with an error in a change of 21% (23% among films), against a bar of 11% and 64% for predicting no change", "least_change_taken_as_resolved": "26%"}, "refractive index": {"bar": "missed, with an error in a change of 4.1% among films, against a bar of 3.5% and 19% for predicting no change", "least_change_taken_as_resolved": "7%"}, "dielectric constant κ": {"bar": "missed, with an error in a change of 37% (45% among films), against a bar of 15% and 90% for predicting no change", "least_change_taken_as_resolved": "57%"}, "mean bond length": {"bar": "missed, with an error in a change of 2.7% among films, against a bar of 2% and 22% for predicting no change", "least_change_taken_as_resolved": "4%"}, "mean coordination number": {"bar": "missed, with an error in a change of 13% (15% among films), against a bar of 10% and 69% for predicting no change", "least_change_taken_as_resolved": "17%"}}}, "atoms_in_the_cell": {"Ge": 4, "O": 55, "Sn": 7, "Zn": 33}, "density_g_per_cm3": 5.477, "youngs_modulus_gpa": 90.929, "mean_coordination": 4.364, "mean_bond_length_angstrom": 1.975, "formation_energy_ev_per_atom": -1.625, "bulk_modulus_gpa": 91.655, "shear_modulus_gpa": 34.064, "failures": [], "structure_from_the_learned_potential": {"cubic_cell_side_angstrom": 10.804, "positions_angstrom": {"Ge": [[7.983, 0.277, 6.646], [0.019, 0.385, 4.912], [3.919, 6.753, 6.427], [7.829, 1.408, 2.163]], "O": [[5.141, 6.768, 3.139], [7.531, 8.135, 1.052], [8.203, 5.319, 1.169], [4.19, 8.706, 1.61], [8.256, 10.612, 1.54], [6.249, 9.203, 3.856], [10.615, 4.396, 10.002], [9.422, 7.07, 9.801], [3.282, 0.473, 7.708], [10.764, 7.542, 5.068], [1.312, 10.43, 5.904], [1.592, 4.353, 4.331], [3.085, 2.699, 2.309], [4.506, 8.27, 5.741], [6.962, 8.204, 9.26], [7.931, 0.91, 8.257], [7.518, 5.04, 9.063], [3.87, 10.575, 4.104], [10.514, 7.903, 1.676], [9.251, 9.746, 9.811], [9.615, 0.726, 6.142], [10.363, 3.978, 7.318], [2.312, 7.017, 7.038], [8.948, 6.603, 7.223], [3.409, 0.683, 10.689], [6.194, 3.907, 3.289], [6.026, 1.255, 2.401], [5.36, 2.535, 8.321], [0.318, 2.047, 1.326], [0.138, 4.662, 1.953], [8.076, 2.56, 0.862], [8.551, 1.859, 3.652], [5.556, 6.212, 10.708], [5.346, 3.296, 0.373], [1.185, 9.956, 0.206], [4.171, 2.281, 5.228], [2.302, 3.184, 7.297], [8.628, 7.414, 3.411], [1.457, 7.057, 10.318], [6.971, 6.653, 5.462], [3.9, 5.456, 5.224], [0.531, 1.359, 9.051], [3.803, 8.79, 9.415], [7.949, 9.307, 6.631], [2.424, 7.719, 3.772], [10.527, 10.104, 3.591], [6.759, 4.029, 5.966], [0.647, 8.948, 8.325], [2.419, 3.261, 10.012], [9.342, 4.796, 4.491], [6.611, 0.857, 5.743], [0.58, 2.017, 4.5], [5.046, 6.27, 7.681], [5.964, 0.112, 10.258], [2.898, 5.491, 1.572]], "Sn": [[4.191, 8.653, 3.637], [0.009, 8.449, 10.493], [1.18, 3.03, 2.815], [9.012, 6.628, 5.238], [7.403, 9.721, 10.648], [7.557, 6.542, 10.525], [0.895, 3.349, 8.66]], "Zn": [[5.106, 7.432, 9.231], [4.338, 6.776, 1.277], [0.7, 8.377, 3.397], [8.691, 8.293, 8.181], [9.141, 9.159, 2.503], [3.538, 2.345, 8.606], [9.525, 5.31, 8.571], [6.812, 7.631, 2.797], [2.967, 3.737, 5.64], [6.463, 8.518, 5.704], [4.69, 2.669, 3.385], [9.635, 6.098, 2.29], [2.298, 7.786, 8.792], [1.185, 5.476, 0.486], [5.788, 5.375, 4.476], [3.522, 3.845, 0.714], [5.785, 0.267, 4.097], [9.782, 3.469, 0.732], [1.527, 1.133, 0.154], [6.225, 3.677, 9.481], [4.455, 10.622, 9.081], [7.854, 3.444, 4.483], [2.615, 5.83, 3.518], [5.022, 1.348, 0.681], [1.453, 10.7, 7.999], [6.885, 5.518, 7.199], [9.595, 0.714, 9.004], [10.781, 3.87, 5.474], [5.727, 2.501, 6.478], [3.253, 0.515, 5.745], [6.763, 4.059, 1.472], [3.048, 9.552, 0.411], [0.92, 8.363, 6.438]]}}, "structure_relaxed_by_dft": {"cubic_cell_side_angstrom": 10.804, "positions_angstrom": {"Ge": [[7.98, 0.287, 6.669], [10.803, 0.397, 4.909], [3.904, 6.752, 6.43], [7.818, 1.413, 2.155]], "O": [[5.126, 6.766, 3.151], [7.53, 8.133, 1.053], [8.217, 5.319, 1.168], [4.199, 8.711, 1.605], [8.25, 10.614, 1.535], [6.261, 9.191, 3.854], [10.604, 4.387, 9.991], [9.434, 7.062, 9.812], [3.308, 0.455, 7.68], [10.759, 7.548, 5.052], [1.301, 10.437, 5.895], [1.594, 4.358, 4.33], [3.082, 2.693, 2.298], [4.506, 8.266, 5.742], [6.97, 8.196, 9.257], [7.926, 0.901, 8.295], [7.525, 5.045, 9.056], [3.877, 10.577, 4.085], [10.504, 7.912, 1.681], [9.26, 9.743, 9.82], [9.609, 0.753, 6.156], [10.371, 3.984, 7.309], [2.288, 7.013, 7.032], [8.996, 6.625, 7.222], [3.389, 0.72, 10.638], [6.197, 3.913, 3.294], [6.014, 1.257, 2.403], [5.358, 2.507, 8.345], [0.311, 2.05, 1.325], [0.14, 4.665, 1.941], [8.065, 2.565, 0.846], [8.541, 1.846, 3.655], [5.575, 6.2, 10.722], [5.354, 3.298, 0.373], [1.196, 9.945, 0.229], [4.167, 2.28, 5.213], [2.295, 3.114, 7.286], [8.614, 7.397, 3.414], [1.462, 7.056, 10.313], [6.976, 6.645, 5.493], [3.902, 5.444, 5.23], [0.544, 1.366, 9.052], [3.808, 8.785, 9.416], [7.959, 9.313, 6.639], [2.427, 7.727, 3.777], [10.499, 10.097, 3.596], [6.753, 4.014, 5.986], [0.642, 8.967, 8.326], [2.426, 3.365, 9.986], [9.337, 4.786, 4.49], [6.598, 0.853, 5.765], [0.559, 2.028, 4.483], [5.025, 6.256, 7.694], [5.94, 0.085, 10.275], [2.895, 5.492, 1.567]], "Sn": [[4.196, 8.656, 3.633], [0.017, 8.444, 10.503], [1.18, 3.048, 2.804], [9.017, 6.62, 5.239], [7.408, 9.719, 10.641], [7.571, 6.543, 10.523], [0.896, 3.353, 8.649]], "Zn": [[5.109, 7.424, 9.243], [4.336, 6.775, 1.271], [0.705, 8.379, 3.384], [8.719, 8.304, 8.185], [9.113, 9.156, 2.524], [3.531, 2.329, 8.652], [9.537, 5.319, 8.562], [6.804, 7.608, 2.782], [2.96, 3.735, 5.652], [6.47, 8.519, 5.711], [4.688, 2.673, 3.375], [9.647, 6.098, 2.294], [2.294, 7.796, 8.783], [1.2, 5.443, 0.44], [5.792, 5.371, 4.497], [3.541, 3.854, 0.71], [5.804, 0.26, 4.1], [9.767, 3.479, 0.73], [1.503, 1.11, 0.17], [6.252, 3.66, 9.482], [4.476, 10.609, 9.046], [7.845, 3.437, 4.495], [2.615, 5.834, 3.512], [5.01, 1.356, 0.663], [1.469, 10.717, 7.98], [6.872, 5.517, 7.21], [9.608, 0.72, 9.033], [10.781, 3.854, 5.466], [5.69, 2.497, 6.491], [3.252, 0.518, 5.726], [6.758, 4.085, 1.476], [3.074, 9.568, 0.395], [0.898, 8.372, 6.435]]}}, "run_times": ["melt and quench on the learned potential PET-MAD-S 1.6 (with VASP's single points, to correct its pressure), 6 runs (99 atoms): 1,834 to 4,140 s each on 16 vCPUs (AMD EPYC, Intel Xeon).", "r²SCAN+rVV10 relaxation in VASP, 6 runs (99 atoms): 832 to 15,902 s each on 16 vCPUs (AMD EPYC, Intel Xeon).", "r²SCAN response to a field in VASP, 4 runs (99 atoms): 1,453 to 4,167 s each on 16 vCPUs (AMD EPYC, Intel Xeon).", "r²SCAN+rVV10 force constants in VASP, 4 runs (99 atoms): 1,761 to 2,611 s each on 16 vCPUs (AMD EPYC, Intel Xeon).", "r²SCAN+rVV10 elastic constants in VASP, 6 runs (99 atoms): 2,322 to 4,967 s each on 16 vCPUs (AMD EPYC, Intel Xeon).", "HSE06 levels in VASP, 4 runs (99 atoms): 275 to 377 s each on 16 vCPUs (AMD EPYC, Intel Xeon).", "r²SCAN optical spectrum in VASP, 4 runs (99 atoms): 1,874 to 2,323 s each on 16 vCPUs (AMD EPYC)."]}